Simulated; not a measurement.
{"formula": "BaMg9Zn2", "space_group": "I4_1/amd", "property": "relaxed structure and formation energy", "method": {"name": "r²SCAN", "program": "dft", "known_error": "On alloys and other crystals with few anions or none in our tests, it missed measured formation enthalpies by 0.05 eV per atom and volumes by 1.5% on average. Its competing phases and elements may have used any of our builds. Put on one zero, their energies agreed within 0.13 meV per atom in nine of ten, but about one magnetic run in fifty ended in another state."}, "notes": ["A learned potential took the relaxation's first steps, and DFT finished it. No distortion of lower symmetry was looked for, except any that an order of spins or orbitals brings, so the crystal may be unstable against one.", "The hull is built from a list of measured and predicted phases of these elements, in the same method. Most of those were relaxed by a learned potential and then loosely by DFT, which in a few left the potential's cell as it was.", "The states at the Fermi level are averaged over about 0.1 eV.", "A label such as Mg1 counts that element's sites, in the structure's order.", "The formation energy is relative to bcc Ba, hcp Mg and hcp Zn.", "Our list of phases has no other structure of this formula, so none was compared."], "values": {"formation_energy_eV_per_atom": -0.113, "energy_above_hull_meV_per_atom": 0, "cohesive_energy_eV_per_atom": 1.81, "band_gap_eV": 0.0, "states_at_fermi_level_per_eV_per_atom": 0.35, "unenhanced_sommerfeld_coefficient_mJ_per_K2_per_mol_of_atoms": 0.81, "density_g_per_cm3": 2.85, "volume_Å3_per_atom": 23.6, "magnetic_order": "none", "dimensions_of_bonding": 3, "is_polar": false, "nearest_neighbours_Å": {"Mg–Zn": 2.89, "Ba–Mg": 3.76}, "neighbours": {"Ba": "18 Mg (8 at 3.76, 2 at 3.88 and 8 at 3.95 Å) and 4 Zn at 4.19 Å", "Mg1": "4 Zn at 3.17 Å, 8 Mg at 3.18 Å and 2 Ba at 3.88 Å", "Mg2": "2 Zn at 2.89 Å, 8 Mg at 3.00 to 3.21 Å and 2 Ba at 3.76 and 3.95 Å", "Zn": "10 Mg (8 at 2.89 and 2 at 3.17 Å) and 2 Ba at 4.19 Å"}, "lowest_mixture_of_other_formulas": [{"formula": "BaMg11", "space_group": "I4_1/amd", "share_of_atoms": 0.6, "formation_energy_eV_per_atom": -0.057, "structure_is_from": "Alexandria"}, {"formula": "BaMg4Zn9", "space_group": "I4/mcm", "share_of_atoms": 0.259, "formation_energy_eV_per_atom": -0.204, "structure_is_by_analogy": true}, {"formula": "Ba2Mg17", "space_group": "R-3m", "share_of_atoms": 0.141, "formation_energy_eV_per_atom": -0.068, "structure_is_from": "the Materials Project"}], "energy_above_that_mixture_meV_per_atom": -17}, "structure": {"origin_choice": 2, "cell": {"a": 12.08, "c": 7.763}, "sites": [["Ba", "4a", 0, 0.75, 0.125], ["Mg", "4b", 0, 0.25, 0.375], ["Mg", "32i", 0.1241, 0.0497, 0.1918], ["Zn", "8d", 0, 0, 0.5]], "relaxed_in": "r²SCAN", "before_relaxation": {"source": "a calculated one from the Alexandria database", "space_group": "I4_1/amd", "origin_choice": 2, "cell": {"a": 12.105, "c": 7.828}, "sites": [["Ba", "4a", 0, 0.75, 0.125], ["Mg", "4b", 0, 0.25, 0.375], ["Mg", "32i", 0.1241, 0.0492, 0.1902], ["Zn", "8d", 0, 0, 0.5]]}}, "notes_on_the_results": {"notes": ["The relaxed crystal is itself among the listed phases, one from Alexandria.", "No moments survive from a start with parallel spins."]}, "run_times": {"relaxation_and_ground_state": ["The learned potential PET-MAD, first guess at the structure, which DFT may not use (24 atoms): 12 s on 4 vCPUs (Intel Xeon).", "r²SCAN single point, 2 runs (24 atoms): 27 s (81 k-points, light settings) and 40 s (3×3×3 k-mesh, spin-polarised) on 4 vCPUs (Intel Xeon).", "r²SCAN single point, 2 runs (24 atoms): 19 s (81 k-points, spin-polarised, light settings) and 23 s (160 k-points) on 16 vCPUs (Intel Xeon).", "r²SCAN relaxation, 2 runs (24 atoms, 4 steps): 18 s (81 k-points) and 28 s (160 k-points) on 16 vCPUs (Intel Xeon).", "r²SCAN single point with band energies (24 atoms, 96 k-points, bands at 50 k-points): 39 s on 16 vCPUs (Intel Xeon).", "Together these used 39 vCPU-minutes."]}}